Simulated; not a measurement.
{"formula": "Sb2Te5", "space_group": "C2/m", "property": "effective masses", "method": {"name": "r²SCAN+rVV10 without spin–orbit coupling or phonons, as the bare bands' conductivity masses, averaged over each edge's carriers at 300 K", "program": "The DFT code and BoltzTraP2 26.3.1", "known_error": "In our tests against HSE06 with spin–orbit coupling, r²SCAN's mean masses were 8% off for the electrons of 12 semiconductors and 13% off for the holes of nine, which were mostly too light."}, "notes": ["A carrier's mass is the harmonic mean over directions.", "The distance to the next band is the least at one k-point, among the states within 0.1 eV of the edge.", "Spin–orbit coupling on its heavy atoms can change the masses markedly.", "Coordinates of k are in the reciprocal axes of the conventional cell.", "The remaining notes are on the crystal's structure and ground state.", "Without spin–orbit coupling, a narrow gap in r²SCAN+rVV10 of a compound of Sb, Te, Hg or Tl can be too wide as well as too narrow.", "With spin–orbit coupling a gap in r²SCAN+rVV10 is usually too narrow, so it needn't be nearer the real one than the gap without."], "values": {"electron_mass_mₑ": 0.18, "electron_masses_by_direction_mₑ": {"along b": 0.11, "at 9° from the normal to the ab plane": 0.15, "at 9° from a": 0.99}, "electron_density_of_states_mass_mₑ": 0.38, "effective_density_of_conduction_states_at_300_K_per_cm3": 5.8e+18, "conduction_bottom_at": "near k = (0.33, 0, 0.33)", "distance_to_the_next_conduction_band_eV": 0.71, "hole_mass_mₑ": 0.36, "hole_masses_by_direction_mₑ": {"at 8° from c": 0.21, "along b": 0.34, "at 8° from the normal to the bc plane": 2.1}, "hole_density_of_states_mass_mₑ": 0.72, "effective_density_of_valence_states_at_300_K_per_cm3": 1.5e+19, "valence_top_at": "near k = (0.2, 0.01, −0.39)", "distance_to_the_next_valence_band_eV": 0.46}, "structure": {"cell": {"a": 15.301, "b": 4.145, "c": 9.238, "beta": 110.61}, "sites": [["Sb", "4i", 0.3756, 0, 0.6731], ["Te", "2a", 0, 0, 0], ["Te", "4i", 0.1339, 0, 0.5429], ["Te", "4i", 0.4239, 0, 0.1633]], "relaxed_in": "r²SCAN+rVV10", "starting_structure": "a calculated one from the Open Quantum Materials Database"}, "ground_state": {"method": "r²SCAN+rVV10", "program": "dft", "energy_above_hull_meV_per_atom": 109, "magnetic_order": "none"}, "run_times": {"this_property": ["r²SCAN+rVV10 single point with band energies, 6 runs (7 atoms, 96 k-points): from 6 s (bands at 45 k-points) to 17 s (bands at 320 k-points) on 16 vCPUs (AMD EPYC), summing to 69 s.", "r²SCAN+rVV10 single point with band energies (7 atoms, 96 k-points, bands at 2 k-points): 14 s on 4 vCPUs (AMD EPYC).", "BoltzTraP2, band interpolation and Boltzmann transport (7 atoms, 3 bands, 584 irreducible k-points): 30 s on 4 vCPUs (Intel Xeon).", "Together these used 21 vCPU-minutes."]}}